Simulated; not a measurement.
{"formula": "CuInS2", "space_group": "I-42d", "property": "the optical frequencies, with the atoms that move in each", "method": {"name": "lattice dynamics at Γ, starting from the crystal as relaxed in BLYP", "program": "our DFT code", "run_in": "BLYP", "as_run": ["Our DFT code calculated the vibrations at Γ by perturbation theory in BLYP, for the relaxed crystal."], "in_general": "The harmonic frequencies at the zone centre of the primitive cell are calculated in the ground state's own method and magnetic order, for a metal or an insulator. They leave out the longitudinal shift, anharmonicity and the rest of the zone, so they can't show that a crystal is stable. Against 15 or more crystals' measurements, r²SCAN's and HSE06's highest frequency was typically 2 or 3% off, more if soft. Our DFT code gives the force constants, or VASP the forces on displaced atoms, from which our own scripts take them. The scripts impose the crystal's symmetry and the acoustic sum rule, and find the modes."}, "notes": ["Our DFT code calculated the vibrations at Γ by perturbation theory in BLYP, for the relaxed crystal."], "structure": {"cell": {"a": 5.699, "c": 11.47}, "sites": [["Cu", "4a", 0, 0, 0], ["In", "4b", 0, 0, 0.5], ["S", "8d", 0.2227, 0.25, 0.125]], "relaxed_in": "BLYP", "starting_structure": "a measured one from the Crystallography Open Database"}, "values": {"lowest_optical_vibration_at_Γ_in_cm⁻¹": 70, "highest_vibration_at_Γ_without_the_longitudinal_shift_in_cm⁻¹": 279}, "notes_on_the_results": {"notes": ["Optical vibrations at Γ in cm⁻¹, each with the element that has the largest share of its kinetic energy: 70 (×2, 74% Cu), 73 (59% Cu), 84 (×2, 62% In), 84 (62% Cu), 118 (×2, 62% Cu), 137 (57% In), 190 (76% S), 202 (×2, 81% S), 242 (100% S), 246 (100% S), 253 (×2, 81% S), 270 (×2, 88% S), 273 (100% S), 278 (89% S), 279 (91% S).", "Each element's frequency in cm⁻¹, if one of its atoms moved in every primitive cell, all in step, with the other atoms held, as a root mean square over sites and directions: Cu 98, In 130 and S 235. The root mean square of all the frequencies at Γ, with the three acoustic ones as zero, is 185 cm⁻¹."]}, "run_times": {"this_calculation": ["Our DFT code, BLYP DFPT Γ-point phonons with their ground state (8 atoms, 432 k-points): 2.3 min on 16 vCPUs (Intel Xeon)."]}}